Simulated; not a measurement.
{"film": "amorphous In₂O₃", "defect": "a doubly ionised oxygen vacancy", "series": "Oxygen vacancies in whole cells of amorphous In–Ga–Zn oxides, from film to film", "method": "Plane-wave PAW DFT in our DFT code, at the one k-point (¼, ¼, ¼) and at the film's own fixed lattice. r²SCAN found the structures, with the middle of a smooth cutoff at 330 eV in the searches and then at 540 eV. HSE06, DD-PBE0 and HISS are single points at those structures, at 510 eV. DD-PBE0 has 1/ε∞ = 0.243 of exact exchange, by the film's calculated ε∞, and HISS is a double range-separated hybrid. An even number of electrons was relaxed without spin, and then tested for a lower magnetic state in r²SCAN, but not in the hybrids. \"HSE06, relaxed\" has each structure converged again in HSE06. The search alone was at the k-point (½, ½, ½). A site is named by the metals about its O in the perfect film. A vacancy's site is the O's place that is left over when all O are matched to those by the least movement. The vacancy was relaxed at every O, and again with each near O halfway into it. Further starts came from a learned potential, which relaxed nine hard shakes at every O, and annealed the 16 lowest sites for 16 ps at up to 900 K. The neutral vacancy was relaxed at every O and about the lowest ionised forms, with metals drawn together, but had no anneal of its own, which may raise the level. A neutral form counts only if it keeps its electrons, though one that gives them to the conduction band may lie lower. A minimum or a hop wasn't kept if its atoms that move over 0.5 Å (16 or more, for a neutral form) form a chain across the cell, and so join their own images. A glass can relax for good when it's disturbed. So at low or limiting minima the defect was undone and the film relaxed, and any gain of over 0.05 eV was added back there, and at each minimum that is nearer to that film than to the first. That test can miss a gain, so a low site may still owe some of its depth to one. It can also find a gain that a form hadn't taken, which puts that form too high. A vacancy's O was put back in its own place and in other holes, 24 of them for the lowest sites. Hops between those minima were then tried in rounds, the likeliest to carry the flow first, by nudged elastic bands, and each saddle was converged and relaxed down both sides. It gets the lesser of their gains, and lies no lower than either. A converged elastic band also joins its own ends, at its top, and a low one that failed to was run longer, with twice the images. A band can step over a narrow saddle or a gain, or pass through a minimum or a hop that spans the cell, and so may join its ends too low. A minimum's chain across the cell was counted from the first film. But once the search had ended, up to two refused minima of charge +2 were tested further, if they lay over 0.05 eV under the lowest and had no chain as counted from a film that had relaxed for good. Each was kept if it stayed that low after more tests for a gain, and also after allowing for its change against plain vacancies in a cell four times as large. A gain that those tests found was also added back at any kept minimum that is nearer to its film than to every earlier one. The long-range barrier is the top of the lowest way that was found from a site to its own periodic image, over the cell's lowest site, without the zero-point energy. The diffusivity D is that of one defect in equilibrium on the whole periodic network, as the mean of three axes. The search aims at the lowest way in any direction, so D is often that of one channel, which repeats from cell to cell. Rates are from harmonic transition-state theory with quantum modes and no thermal expansion, times Skodje and Truhlar's tunnelling factor for a parabolic barrier. A prefactor is one saddle's rate divided by exp(−barrier/kT), so it includes the zero-point energy, which the barrier leaves out. Every method's rate has r²SCAN's prefactor, in which any other mode within 15 cm⁻¹ of zero counts as 15. The modes are the whole cell's, at the search's settings. A site's share of the time includes its vibrations' free energy, and a rate from the lowest site counts only for that site's share. Only the sites and saddles that matter most were converged at 540 eV, and have their own hybrids and modes. The rest keep the search's energies, moved as those moved on average, though a hybrid can reorder them by a few tenths of an eV. A linear fit of ours, of the hybrids' energies to interatomic distances, then picked any further minima of charge +2 that a hybrid might put under the lowest, and up to three of those were converged too. One was passed over if it lay in another relaxed film, or if its own or a neighbour's undoing showed a gain in r²SCAN, or by that fit one of over half its depth in a hybrid. No value is the fit's. It also picked saddles to converge, where their assumed heights made a hybrid's way across seem too low or too high. A step's free energy is never taken as lower than that of either end. Where unconverged minima more than halved D in that way, the weightiest were converged too. A missed hop would make D too low, and a missed deeper site too high. A real film also has rarer and deeper sites than one cell, and other defects that trap, so fewer defects should move more slowly there. A formation energy has the Fermi level at the same method's conduction edge, with the atoms at rest, counts O from ½O₂ and H from ½H₂, and has Kumagai and Oba's correction for a charge's images, as the mean over the cell's converged structures at that charge. The level is the Fermi level at which the lowest forms that were found at the two charges tie, wherever they lie in the cell. It's counted from that edge, so one in the gap is negative. D is the vacancy's, as the net flow of O that it carries, and not a tracer's. D at the edge is for the Fermi level at the conduction edge, if the ionised vacancy freely becomes the cell's lowest neutral one, which is assumed not to move. That one's hops would raise it, and a lower neutral form would lower it. It leaves out the charge +1, and the change in vibrations between those two. In, Ga and Zn count as bonded to O within 2.65, 2.35 and 2.5 Å, and to H within 2.45, 2.2 and 2.25. A bond to O is broken or made if it passes that by 0.15 Å on both sides. Each quantity is over those cells that have it. Without the gains that were added back, r²SCAN's mean barrier in the search would be 1.34 eV and not 1.16.", "film's_making": "The film is modelled by 7 cubic, periodic and stoichiometric cells of 180 atoms, with no surface and no hydrogen of their own. A learned potential cooled each from a melt, at 30 K/ps from 1,900 to 700 K, at no pressure. Most compositions were cooled more slowly, but those like this one then tend to crystallise. 5 more of this film's cells were dropped for beginning to crystallise. r²SCAN relaxed the cells to zero pressure, though a cube keeps a shear stress of about 1 GPa, and aged them: it put a vacancy (neutral, and +2) or a proton at each O, or a hydride beside each metal atom, relaxed, undid that and relaxed again, and kept any form that was over 0.04 eV lower with no O–O or metal–metal bond. A wider search can still find lower ones. A sputtered or ALD film isn't made so, and its structure may differ.", "known_errors": {"sites": "In six cells of different compositions, r²SCAN's search for the ionised vacancy went on with more starts at every O, about 65% more hops and a longer anneal at 1,000 K, which lowered the lowest site in two, by 0.05 and 0.15 eV (2 and 10% of the long-range barrier). None of those cells was of lowered density. A minimum that is nearer to several relaxed films than to the first takes the greatest of their gains, which may be too much. At the search's own sites every method takes r²SCAN's gain, which the lowest has in about a third of the cells. Some of a site's depth in a hybrid may be a gain of the film's that r²SCAN lacks. The remaining tests were of defects at single sites in such films. Forms in five compositions were relaxed again in cells eight times as large, in r²SCAN at the lower cutoff and with no new search. Some bare vacancies then gave their electrons to the band, and fell by 0.4 to 1.5 eV (30% of r²SCAN's gap or more), so the small cell can hold forms that a film wouldn't. They were all three neutral ones whose filled level lay within 0.3 eV of the conduction edge, three of 13 from there to 0.7, and seven of nine at +1 within 0.6, but none of 13 deeper forms. With electrons kept at the defect, 39 levels moved by 0.05 eV (root mean square; 4% of that gap), and 81 formation energies by 0.06, but 20 others, in which more than five atoms move over 0.5 Å, by 0.18 (15%). At the same structures, 16 r²SCAN levels differed in VASP by 0.04 eV, and 40 formation energies by 0.07 (root mean squares; 3 and 5% of the gap). From each method's conduction edge, 29 levels lay on average 0.57 eV higher in r²SCAN than in the RPA with G₀W₀'s edge, and 0.40 higher in HSE06 (19 and 14% of G₀W₀'s gap). DD-PBE0's and HISS's differed from the RPA's by 2 and 5% of it (root mean squares), though their gaps are 17% wider.", "diffusion": "An ionised vacancy's change fills much of so small a cell, so one cell's figures are rough. In six cells of different compositions, r²SCAN's search went on with more starts at every O, about 65% more hops and a longer anneal at 1,000 K. That found a lower way across in three, by 0.10 to 0.32 eV, and moved the barrier by 0.13 eV (root mean square; 9%) and D at 300 °C by 0.9 of a decade. In 12 cells the lowest site and the two weightiest saddles were converged again in a cell eight times as large, in r²SCAN at the lower cutoff and with no new search. The heights of 19 saddles moved by 0.27 eV (root mean square; 19% of the mean barrier), and by up to 0.8, while 5 didn't converge. None of those cells was of lowered density. A minimum that is nearer to several relaxed films than to the first takes the greatest of their gains, which may be too much. At the search's own sites every method takes r²SCAN's gain, which the lowest has in about a third of the cells. Some of a site's depth in a hybrid may be a gain of the film's that r²SCAN lacks. The remaining tests were of single hops in such films. At the full cutoff and with opposite finite differences, 12 hops' r²SCAN prefactors moved by 0.08 of a decade (root mean square; 20%), but the harmonic approximation itself wasn't tested. At the same structures, 31 r²SCAN barriers differed in VASP by 0.05 eV (root mean square; 6%). Against the RPA at the same structures, 36 barriers of defects with H were on average 12% lower in r²SCAN, and 7 to 8% in HSE06 and DD-PBE0, while HISS's scattered by 12%. For 24 of bare vacancies, the root mean square difference was 5% in HSE06 and DD-PBE0, 10% in r²SCAN and 14% in HISS."}, "lab_check": {"sites": "We found no measured thermodynamic level or formation energy of this defect in an amorphous film, so those and their trends with composition are unchecked. In crystalline ZnO, each method makes the vacancy deep, with no stable +1 charge, as is observed. Its filled level's depth there was 32% (1.0 eV) less than its absorption peak's energy in HSE06, which misses our bar of 0.8 eV, and 9 to 11% less in DD-PBE0 and HISS. With no bar set, 53 neutral vacancies' filled levels in amorphous InGaZnO₄ were compared with the mean optical depths of states in two sorts of transistor, which were put down to vacancies only by comparison with DFT. On average HSE06's were 17 and 31% too shallow, DD-PBE0's 36 and 13% too deep, and HISS's within 15%. HSE06's gap of amorphous InGaZnO₄ is 21% under measured ones, and DD-PBE0's and HISS's are 8 to 9% over.", "diffusion": "We found no measured barrier or rate that is known to be this defect's, so these values are unchecked. Models of films' anneals and transistors' drift that were built on like calculations have missed their tests against measurements."}, "density_g/cm³": 6.77, "cells": 7, "the level (+2/0) between a cell's lowest forms, from the conduction edge, in eV": {"cells": 7, "mean": {"r²SCAN": 0.73, "HSE06": 0.65, "DD-PBE0": 0.37, "HISS": 0.43, "HSE06, relaxed": 0.61}, "standard_deviation": {"r²SCAN": 0.12, "HSE06": 0.13, "DD-PBE0": 0.13, "HISS": 0.16, "HSE06, relaxed": 0.14}, "least": {"r²SCAN": 0.5, "HSE06": 0.4, "DD-PBE0": 0.11, "HISS": 0.14, "HSE06, relaxed": 0.34}, "most": {"r²SCAN": 0.86, "HSE06": 0.78, "DD-PBE0": 0.5, "HISS": 0.62, "HSE06, relaxed": 0.74}, "note": "In 3 of those cells it rests on a trap that is shallow in r²SCAN, and half or more of such forms ionised in a larger cell."}, "a cell's lowest formation energy at charge +2, with the Fermi level at the conduction edge, in eV": {"cells": 7, "mean": {"r²SCAN": 0.96, "HSE06": 0.96, "DD-PBE0": 1.52, "HISS": 1.86, "HSE06, relaxed": 1.03}, "standard_deviation": {"r²SCAN": 0.13, "HSE06": 0.21, "DD-PBE0": 0.2, "HISS": 0.3, "HSE06, relaxed": 0.21}, "least": {"r²SCAN": 0.71, "HSE06": 0.67, "DD-PBE0": 1.24, "HISS": 1.54, "HSE06, relaxed": 0.73}, "most": {"r²SCAN": 1.09, "HSE06": 1.22, "DD-PBE0": 1.77, "HISS": 2.24, "HSE06, relaxed": 1.31}}, "a cell's lowest formation energy at charge 0, with the Fermi level at the conduction edge, in eV": {"cells": 7, "mean": {"r²SCAN": 2.41, "HSE06": 2.26, "DD-PBE0": 2.26, "HISS": 2.72, "HSE06, relaxed": 2.24}, "standard_deviation": {"r²SCAN": 0.24, "HSE06": 0.18, "DD-PBE0": 0.18, "HISS": 0.2, "HSE06, relaxed": 0.19}, "least": {"r²SCAN": 1.92, "HSE06": 1.88, "DD-PBE0": 1.87, "HISS": 2.38, "HSE06, relaxed": 1.84}, "most": {"r²SCAN": 2.64, "HSE06": 2.42, "DD-PBE0": 2.43, "HISS": 2.91, "HSE06, relaxed": 2.41}}, "the long-range barrier at charge +2, in eV": {"cells": 7, "mean": {"r²SCAN": 1.16, "HSE06": 1.22, "DD-PBE0": 1.22, "HISS": 1.41, "HSE06, relaxed": 1.2}, "standard_deviation": {"r²SCAN": 0.27, "HSE06": 0.18, "DD-PBE0": 0.19, "HISS": 0.2, "HSE06, relaxed": 0.17}, "least": {"r²SCAN": 0.76, "HSE06, relaxed": 0.98}, "most": {"r²SCAN": 1.59, "HSE06": 1.56, "DD-PBE0": 1.57, "HSE06, relaxed": 1.53}}, "D's activation energy from 100 to 400 °C, in eV": {"cells": 7, "mean": {"r²SCAN": 1.13, "HSE06": 1.23, "DD-PBE0": 1.22, "HISS": 1.39, "HSE06, relaxed": 1.22}, "standard_deviation": {"r²SCAN": 0.28, "HSE06": 0.24, "DD-PBE0": 0.24, "HISS": 0.21, "HSE06, relaxed": 0.23}, "least": {"r²SCAN": 0.77, "HSE06, relaxed": 0.9}, "most": {"r²SCAN": 1.58, "HSE06": 1.66, "DD-PBE0": 1.67, "HSE06, relaxed": 1.64}}, "the formation energy at charge +2 at the top of the lowest way of hops across a cell, with the Fermi level at the conduction edge, in eV": {"cells": 7, "mean": {"r²SCAN": 2.12, "HSE06": 2.18, "DD-PBE0": 2.74, "HISS": 3.27, "HSE06, relaxed": 2.24}, "standard_deviation": {"r²SCAN": 0.24, "HSE06": 0.28, "DD-PBE0": 0.28, "HISS": 0.35, "HSE06, relaxed": 0.26}, "least": {"r²SCAN": 1.75, "HSE06": 1.89, "HSE06, relaxed": 2.02}, "most": {"r²SCAN": 2.51, "HSE06": 2.64, "DD-PBE0": 3.21, "HSE06, relaxed": 2.69}}, "log10 of D, in cm²/s, at 100 °C": {"cells": 7, "mean": {"r²SCAN": -16.5, "HSE06": -17.4, "DD-PBE0": -17.4, "HISS": -19.5, "HSE06, relaxed": -17.3}, "standard_deviation": {"r²SCAN": 3.0, "HSE06": 2.5, "DD-PBE0": 2.6, "HISS": 2.4, "HSE06, relaxed": 2.4}}, "log10 of D, in cm²/s, at 200 °C": {"cells": 7, "mean": {"r²SCAN": -13.2, "HSE06": -13.9, "DD-PBE0": -13.9, "HISS": -15.5, "HSE06, relaxed": -13.8}, "standard_deviation": {"r²SCAN": 2.3, "HSE06": 1.9, "DD-PBE0": 1.9, "HISS": 1.8, "HSE06, relaxed": 1.8}}, "log10 of D, in cm²/s, at 300 °C": {"cells": 7, "mean": {"r²SCAN": -11.1, "HSE06": -11.6, "DD-PBE0": -11.6, "HISS": -13.0, "HSE06, relaxed": -11.6}, "standard_deviation": {"r²SCAN": 1.7, "HSE06": 1.5, "DD-PBE0": 1.5, "HISS": 1.5, "HSE06, relaxed": 1.4}}, "log10 of D, in cm²/s, at 400 °C": {"cells": 7, "mean": {"r²SCAN": -9.7, "HSE06": -10.1, "DD-PBE0": -10.1, "HISS": -11.1, "HSE06, relaxed": -10.0}, "standard_deviation": {"r²SCAN": 1.4, "HSE06": 1.2, "DD-PBE0": 1.2, "HISS": 1.2, "HSE06, relaxed": 1.1}}, "log10 of D at the edge, in cm²/s, at 100 °C": {"cells": 7, "mean": {"r²SCAN": -16.5, "HSE06": -17.4, "DD-PBE0": -17.4, "HISS": -19.5, "HSE06, relaxed": -17.3}, "standard_deviation": {"r²SCAN": 3.0, "HSE06": 2.5, "DD-PBE0": 2.6, "HISS": 2.4, "HSE06, relaxed": 2.4}}, "log10 of D at the edge, in cm²/s, at 200 °C": {"cells": 7, "mean": {"r²SCAN": -13.2, "HSE06": -13.9, "DD-PBE0": -13.9, "HISS": -15.5, "HSE06, relaxed": -13.8}, "standard_deviation": {"r²SCAN": 2.3, "HSE06": 1.9, "DD-PBE0": 1.9, "HISS": 1.8, "HSE06, relaxed": 1.8}}, "log10 of D at the edge, in cm²/s, at 300 °C": {"cells": 7, "mean": {"r²SCAN": -11.1, "HSE06": -11.6, "DD-PBE0": -11.6, "HISS": -13.0, "HSE06, relaxed": -11.6}, "standard_deviation": {"r²SCAN": 1.7, "HSE06": 1.5, "DD-PBE0": 1.5, "HISS": 1.5, "HSE06, relaxed": 1.4}}, "log10 of D at the edge, in cm²/s, at 400 °C": {"cells": 7, "mean": {"r²SCAN": -9.7, "HSE06": -10.1, "DD-PBE0": -10.1, "HISS": -11.1, "HSE06, relaxed": -10.0}, "standard_deviation": {"r²SCAN": 1.4, "HSE06": 1.2, "DD-PBE0": 1.2, "HISS": 1.2, "HSE06, relaxed": 1.1}}, "r²SCAN's_energy_at_charge_+2_after_a_plain_relaxation,_over_its_cell's_mean,_by_the_metals_about_the_O_eV": {"In3": "-0.12, with a standard deviation of 0.55 over 256 sites", "In4": "0.06, with a standard deviation of 0.62 over 490 sites"}}